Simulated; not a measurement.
{"formula": "SI2O6", "space_group": "C2/c", "property": "point defect", "of": {"defect": "interstitial O"}, "method": {"name": "HSE06 supercell at one k-point, with the atoms held where r²SCAN+rVV10 left them after a search in PBEsol, and corrected for its size", "program": "VASP 6.6.1, with our DFT code for the band gap and the permittivities, and pydefect 0.10.1 for the correction"}, "notes": ["Charges from +2 to −2 were calculated, in a supercell of 54 atoms whose images lie 9.8 Å apart. There, at one mean-value k-point, away from Γ, VASP relaxed 16 defect structures with PBEsol, and then, with r²SCAN+rVV10, the best at each charge that the defect held. A relaxation stops, often at its first step in the second functional, once it is predicted to gain under 4 meV more in the first or 8 meV in the second, and that gain is counted. One that runs out of steps may have up to 50 meV left. The size correction (after Kumagai and Oba) uses a static permittivity of 4 to 47 by axis.", "Each charge's spin was chosen at a k-point that splits degenerate levels, and in PBEsol unless another came close there, so a higher one may be the true one. Only its likeliest places were calculated, so a lower one may have been missed. Only the nearest neighbours are listed, so longer bonds may be left out.", "The remaining notes are on the crystal's structure and ground state.", "The gap in r²SCAN+rVV10 is typically 20 to 30% too narrow, by our tests."], "caution": "Some of these results are doubtful; see the notes after them.", "values": {"host_band_gap_eV": 3.08, "stable_charges": [1, 0, -2], "transition_levels": [{"charges": "+1/0", "above_valence_band_eV": 0.42, "below_conduction_band_eV": 2.66}, {"charges": "0/-2", "above_valence_band_eV": 2.51, "below_conduction_band_eV": 0.57}]}, "structure": {"cell": {"a": 15.198, "b": 4.681, "c": 9.826, "beta": 125.14}, "sites": [["S", "4e", 0, 0.1852, 0.25], ["I", "8f", 0.1635, 0.2898, 0.7531], ["O", "8f", 0.0215, 0.3615, 0.1471], ["O", "8f", 0.0947, 0.0025, 0.3686], ["O", "8f", 0.2159, 0.4902, 0.1417]], "relaxed_in": "r²SCAN+rVV10", "starting_structure": "a calculated one from the Materials Project"}, "ground_state": {"method": "r²SCAN+rVV10", "program": "our DFT code", "energy_above_hull_meV_per_atom": 0, "magnetic_order": "none"}, "notes_on_the_results": {"notes": ["VASP then ran HSE06 on four of the defect's structures and on the perfect cell, with the atoms held. Those are the states that were stable in r²SCAN or might become so, and the hybrid hasn't tested any other charge. The valence-band top is the perfect cell's highest level, moved by r²SCAN's step from its k-point to the true top, and the gap of 3.1 eV is HSE06's by our DFT code. These values leave out spin–orbit coupling, which narrows the ground state's gap by 0.10 eV.", "As the Fermi level rises through the gap, the defect's charge goes from +1 to 0, then −2. (+1/0) lies 0.42 eV above the valence-band top and 2.66 eV below the conduction-band bottom. (0/−2) lies 2.51 eV above the valence-band top and 0.57 eV below the conduction-band bottom. It takes more than one electron at once (negative U), and there the charge −1 lies 0.68 eV higher.", "Counting from the valence-band top, the study from r²SCAN+rVV10's energies, in the same gap, has (+1/0) at 0.66 eV; (0/−2) at 2.45 eV. Not all of that study's levels are settled.", "At a charge of −2, it has 2 I at 2.02 Å, and 2 O atoms have moved 0.8 to 0.9 Å away from it. At a charge of 0, it has 1 I at 1.73 Å. At a charge of +1, with one unpaired electron and 51% of the atoms' spin on one I and one O, it has 1 I at 1.74 Å.", "In the study in r²SCAN, the last hole at a charge of +1 is bound hardly more deeply, if at all, than one that traps itself in the perfect crystal, which gains 0.56 eV with its self-interaction avoided. So it may belong or pass to the host, and that charge may not be stable. In the study in r²SCAN, the last electron at a charge of −2 is bound hardly more deeply, if at all, than one that traps itself in the perfect crystal, which gains 0.66 eV with its self-interaction avoided. So it may belong or pass to the host, and that charge may not be stable. HSE06 often makes so wide a gap too narrow, by a few tenths of an eV or, in the widest, by over 2 eV, so levels may lie further from one edge or both than is given, and one just inside the true gap may be missed."], "on_the_method": {"known_error": "This sort of defect wasn't checked systematically, but donors' levels deeper than 0.1 eV were 0.3 eV from measured ones on average, and anion vacancies' 0.5 eV."}}, "run_times": {"this_property": ["Our DFT code, r²SCAN single point (18 atoms, 40 k-points): 10 s on 4 vCPUs (AMD EPYC).", "Our DFT code, r²SCAN single point (18 atoms, 135 k-points): 12 s on 16 vCPUs (AMD EPYC).", "Our DFT code, r²SCAN single point with band energies (18 atoms, 40 k-points, bands at 86 k-points): 11 s on 16 vCPUs (AMD EPYC).", "Our DFT code, r²SCAN single point with band energies, 2 runs (18 atoms, 40 k-points): 13 s (bands at 18 k-points) and 17 s (bands at 26 k-points) on 4 vCPUs (AMD EPYC).", "Our DFT code, HSE06 single point with band energies (18 atoms, 45 k-points, bands at 5 k-points): 2.6 min on 16 vCPUs (AMD EPYC).", "Our DFT code, r²SCAN single point with band energies (18 atoms, 81 k-points, bands at 4 k-points): 16 s on 4 vCPUs (AMD EPYC).", "Our DFT code, r²SCAN DFPT Γ-point phonons, permittivity and Born charges with their ground state (18 atoms, 60 k-points, further k-points of its own for the field's response): 72 s on 16 vCPUs (AMD EPYC).", "Our DFT code, r²SCAN DFPT Γ-point phonons with their ground state (18 atoms, 225 k-points): 93 s on 16 vCPUs (AMD EPYC).", "pydefect, finite-size charge corrections, 18 runs: 2 to 5 s each on 4 vCPUs, summing to 54 s.", "Its runs, timed or not, include those on the perfect crystal, and the semilocal search for the defect's structures."]}}